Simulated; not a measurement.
{"formula": "Zr3O3N2", "space_group": "Cmcm", "property": "point defect", "of": {"defect": "interstitial N"}, "method": {"name": "DD-RSH-CAM supercell at one k-point, with the atoms held where r²SCAN left them after a search in PBEsol, and corrected for its size", "program": "VASP 6.6.1, with our DFT code for the band gap and the permittivities, and pydefect 0.10.1 for the correction"}, "notes": ["Charges from +3 to −3 were calculated, in a supercell of 80 atoms whose images lie 10.6 Å apart. There, at one mean-value k-point, away from Γ, VASP relaxed 35 defect structures with PBEsol, and then, with r²SCAN, the best at each charge that the defect held. A relaxation stops, often at its first step in the second functional, once it is predicted to gain under 4 meV more in the first or 8 meV in the second, and that gain is counted. One that runs out of steps may have up to 50 meV left. The size correction (after Kumagai and Oba) uses a static permittivity of 13 to 25 by axis.", "The search stops at a charge of +3, though the defect has more electrons to lose. So a level may be missing where the Fermi level is low.", "Each charge's spin was chosen at a k-point that splits degenerate levels, and in PBEsol unless another came close there, so a higher one may be the true one. Only its likeliest places were calculated, so a lower one may have been missed. Only the nearest neighbours are listed, so longer bonds may be left out.", "The remaining notes are on the crystal's structure and ground state.", "The gap in r²SCAN is typically 20 to 30% too narrow, by our tests."], "caution": "Some of these results are doubtful; see the notes after them.", "structure": {"cell": {"a": 4.048, "b": 10.643, "c": 10.646}, "sites": [["Zr", "4c", 0, 0.1909, 0.25], ["Zr", "8f", 0, 0.1434, 0.5577], ["O", "4c", 0, 0.753, 0.25], ["O", "8f", 0, 0.0436, 0.1156], ["N", "8f", 0, 0.2987, 0.0789]], "relaxed_in": "r²SCAN", "starting_structure": "a calculated one from the Materials Project"}, "values": {"host_band_gap_eV": 4.81, "stable_charges": [3, 1, 0, -1, -3], "further_charges_may_be_stable": true, "transition_levels": [{"charges": "+3/+1", "above_valence_band_eV": 1.76, "below_conduction_band_eV": 3.06}, {"charges": "+1/0", "above_valence_band_eV": 2.12, "below_conduction_band_eV": 2.69}, {"charges": "0/-1", "above_valence_band_eV": 2.52, "below_conduction_band_eV": 2.29}, {"charges": "-1/-3", "above_valence_band_eV": 3.71, "below_conduction_band_eV": 1.1}]}, "ground_state": {"method": "r²SCAN", "program": "our DFT code", "energy_above_hull_meV_per_atom": 7, "magnetic_order": "none"}, "notes_on_the_results": {"notes": ["VASP then ran DD-RSH-CAM on seven of the defect's structures and on the perfect cell, with the atoms held. Those are the states that were stable in r²SCAN or might become so, and the hybrid hasn't tested any other charge. The valence-band top is the perfect cell's highest level, moved by r²SCAN's step from its k-point to the true top, and the gap of 4.8 eV is DD-RSH-CAM's by our DFT code. DD-RSH-CAM's share of exact exchange falls from 100% at short range to 19% at long range, which is the inverse of the crystal's electronic permittivity, and is half way between at 0.4 Å. Where a band edge is made of d levels whose shell isn't full, DD-RSH-CAM's gap can be far too wide: by 1 to 3 eV in the monoxides from MnO to NiO (Liu et al., 2020, J. Phys.: Condens. Matter 32, 015502). In our tests it is 0.7 eV too wide in TiO₂, whose shell is empty, and in LiCoO₂, whose cobalt has no moment, it is 6.5 eV where HSE06 gives 4.2.", "As the Fermi level rises through the gap, the defect's charge goes from +3 to +1, then 0, then −1, then −3. (+3/+1) lies 1.76 eV above the valence-band top and 3.06 eV below the conduction-band bottom. It takes more than one electron at once, but there the charge +2 lies 0.06 eV higher, so near that a negative U isn't shown. (+1/0) lies 2.12 eV above the valence-band top and 2.69 eV below the conduction-band bottom. (0/−1) lies 2.52 eV above the valence-band top and 2.29 eV below the conduction-band bottom. (−1/−3) lies 3.71 eV above the valence-band top and 1.10 eV below the conduction-band bottom. It takes more than one electron at once (negative U), and there the charge −2 lies 0.69 eV higher.", "Counting from the valence-band top, the study from r²SCAN's energies, in HSE06's gap of 4.1 eV, has (+3/+1) at 1.37 eV; (+1/0) at 1.59 eV; (0/−1) at 1.98 eV; (−1/−3) at 3.04 eV. That puts (+3/+1) 2.71 eV, (+1/0) 2.49 eV, (0/−1) 2.10 eV and (−1/−3) 1.04 eV below HSE06's conduction-band bottom.", "At a charge of −3, it has 2 Zr at 1.96 Å. At a charge of −1, it has 1 N at 1.41 Å. At a charge of 0, with one unpaired electron and 56% of the atoms' spin on one N, it has 1 N at 1.33 Å. At a charge of +1, with two unpaired electrons and 76% of the atoms' spin on two N, it has 1 N at 1.27 Å. At a charge of +3, it has 1 N at 1.13 Å, and one N atom has moved 1.3 Å towards it.", "At a charge of +3, DD-RSH-CAM leaves a force of 3.0 eV/Å, net of any in the perfect cell, on an atom, so that state might gain up to some tenths of an eV by relaxing.", "Another form of this crystal is 4 meV per atom lower, so this one may be unstable to a distortion that this supercell can't hold."], "on_the_method": {"known_error": "This sort of defect wasn't checked systematically, but donors' levels deeper than 0.1 eV were 0.4 eV from measured ones on average, and anion vacancies' 0.2 eV."}}, "run_times": {"this_property": ["Our DFT code, r²SCAN DFPT permittivity and Born charges with their ground state (16 atoms, 48 k-points, further k-points of its own for the field's response): 24 s on 16 vCPUs (AMD EPYC).", "Our DFT code, RPA@r²SCAN dielectric matrix at one q-point with its ground state (16 atoms, 3 k-points, 957 empty bands, 150 eV screening cutoff): 25 s on 16 vCPUs (Intel Xeon).", "Our DFT code, DD-RSH-CAM single point (16 atoms, 24 k-points): 26 s on 16 vCPUs (AMD EPYC).", "Our DFT code, DD-RSH-CAM's screened stand-in single point with band energies (16 atoms, 24 k-points, bands at 2 k-points): 53 s on 16 vCPUs (Intel Xeon).", "Our DFT code, r²SCAN single point (16 atoms, 48 k-points): 5 s on 4 vCPUs (AMD EPYC 9R45).", "Our DFT code, HSE06 single point with band energies (16 atoms, 24 k-points, bands at 2 k-points): 43 s on 16 vCPUs (Intel Xeon).", "Our DFT code, r²SCAN single point with band energies (16 atoms, 96 k-points, bands at 4 k-points): 10 s on 4 vCPUs (AMD EPYC 9R45).", "Our DFT code, r²SCAN DFPT Γ-point phonons, permittivity and Born charges with their ground state (16 atoms, 48 k-points, further k-points of its own for the field's response): 45 s on 16 vCPUs (AMD EPYC).", "pydefect, finite-size charge corrections, 45 runs: 2 to 5 s each on 4 vCPUs, summing to 2.1 min.", "Its runs, timed or not, include those on the perfect crystal, and the semilocal search for the defect's structures."]}}